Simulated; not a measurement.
{"formula": "InPS4", "space_group": "I-4", "property": "the gap in a hybrid made for molecules, with unscreened exchange at long range", "method": {"name": "a long-range corrected hybrid, starting from the crystal as relaxed in r²SCAN", "program": "dft", "settings": {"hybrid": "LC-wPBE"}, "run_in": "LC-ωPBE", "as_run": ["The DFT code calculated the crystal as relaxed in r²SCAN, with no atom moved, in LC-ωPBE, which has no exact exchange at short range and 100% at long range, on PBE."], "in_general": "CAM-B3LYP (Yanai et al., 2004) and LC-ωPBE (Vydrov and Scuseria, 2006) lack a crystal's screening. Spin–orbit coupling and zero-point motion are left out. Allowing for those, in our tests CAM-B3LYP's gaps were 1 to 3 eV too wide in semiconductors and main-group oxides, and LC-ωPBE's 4 to 5, reaching 5 and 7 with partly filled d shells. CAM-B3LYP was within about 1 eV in alkali halides and alkaline-earth fluorides. The DFT code gives the levels and the moments. Our own scripts find the band edges, taking levels between the k-mesh's points from a like hybrid of shorter range."}, "notes": ["The DFT code calculated the crystal as relaxed in r²SCAN, with no atom moved, in LC-ωPBE, which has no exact exchange at short range and 100% at long range, on PBE."], "structure": {"cell": {"a": 5.757, "c": 9.043}, "sites": [["In", "2a", 0, 0, 0], ["P", "2c", 0, 0.5, 0.25], ["S", "8g", 0.1953, 0.2688, 0.3693]], "relaxed_in": "r²SCAN", "starting_structure": "a measured one from the Crystallography Open Database"}, "values": {"band_gap_by_LC-ωPBE_in_eV": 8.63}, "notes_on_the_results": {"notes": ["Band gap (LC-ωPBE): 8.63 eV, indirect, from the zone-boundary point k = (0.5, 0.5, 0) to Γ. The least direct gap is 8.77 eV, at the zone-boundary point k = (0.5, 0.5, 0). r²SCAN's own gap is 2.87 eV, and its least direct gap is 2.93 eV. Here k is in the reciprocal axes of the conventional cell."]}, "run_times": {"this_calculation": ["LC-ωPBE single point (6 atoms, 4×4×4 k-mesh): 14 s on 16 vCPUs (AMD EPYC).", "The DFT code, double-range-separated hybrid single point with band energies (6 atoms, 4×4×4 k-mesh, bands at 1 k-point): 18 s on 16 vCPUs (Intel Xeon).", "Together these used 8.5 vCPU-minutes."]}}